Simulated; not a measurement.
{"formula": "LaMg2Pd", "space_group": "Cmcm", "property": "Bader charges", "method": {"name": "r²SCAN, with Bader's analysis of the density", "program": "our DFT code", "known_error": "In our tests on over 100 crystals, our DFT code's and VASP's mean charges of an element differed by 0.01 e in the median, and by about 0.3 e at most, in perchlorates, where our DFT code's match a calculation with all the electrons."}, "notes": ["A Bader charge is not an oxidation state: in a salt it's usually smaller, and in an alloy it also counts how the atoms share the space.", "Our own script averages the atoms' charges, and gives any maximum of the density on a bond between two like atoms of a non-metal or metalloid to those atoms.", "Electrons between the atoms, as in an electride, count as an atom's unless the density has a maximum there."], "structure": {"cell": {"a": 4.354, "b": 10.469, "c": 8.35}, "sites": [["La", "4c", 0, 0.0598, 0.25], ["Mg", "8f", 0, 0.3456, 0.0543], ["Pd", "4c", 0, 0.7781, 0.25]], "relaxed_in": "r²SCAN", "starting_structure": "a calculated one from the Materials Project"}, "values": {"mean_charges_e": {"La": 1.16, "Mg": 0.93, "Pd": -3.03}, "mean_basin_volumes_Å3": {"La": 27.0, "Mg": 13.2, "Pd": 41.9}}, "ground_state": {"method": "r²SCAN", "program": "our DFT code", "energy_above_hull_meV_per_atom": 0, "magnetic_order": "none"}, "run_times": {"this_property": ["Our DFT code, r²SCAN single point with Bader charges (8 atoms, 480 k-points): 38 s on 4 vCPUs (AMD EPYC)."]}}